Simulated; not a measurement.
{"formula": "Rb2LaNb2O7Cl", "space_group": "P4/mmm", "property": "electronic permittivity and Born charges", "method": {"name": "HSE06 perturbation theory, with the ions held, on the structure from r²SCAN", "program": "dft", "known_error": "In our tests of HSE06 on 19 crystals without moments, the electronic permittivity was typically 2% from the measured one, and at worst 35% too low."}, "notes": ["The indices and the reflectance, at normal incidence, hold well below the gap and above the vibrations, and the polarisability is by Clausius and Mossotti's relation. A single permittivity is a mean over directions, and the single index and the reflectance follow from the mean electronic permittivity. The principal indices are listed lowest first, and the birefringence is their spread.", "Tensors have x along a and y in the plane of a and b, and a Born tensor is that of the atom at its site's listed position, with a row for each direction of the field. An element's sites are numbered in the structure's order.", "The structure's stability wasn't tested in HSE06.", "The remaining notes are on the crystal's structure and ground state.", "The gap in r²SCAN is typically 20 to 30% too narrow, by our tests."], "values": {"electronic_permittivity": 3.52, "refractive_index": 1.87, "principal_refractive_indices": [1.79, 1.916, 1.916], "birefringence": 0.126, "reflectance_below_the_gap": 0.093, "electronic_polarisability_Å3_per_formula_unit": 24.8, "electronic_permittivity_tensor": [[3.67, 0, 0], [0, 3.67, 0], [0, 0, 3.2]], "born_charges_e": [{"site": "Rb", "mean": 1.35, "tensor": [[1.24, 0, 0], [0, 1.24, 0], [0, 0, 1.58]]}, {"site": "La", "mean": 3.86, "tensor": [[4.41, 0, 0], [0, 4.41, 0], [0, 0, 2.75]]}, {"site": "Nb", "mean": 6.1, "tensor": [[6.9, 0, 0], [0, 6.9, 0], [0, 0, 4.5]]}, {"site": "O1", "mean": -2.61, "tensor": [[-2.67, 0, 0], [0, -2.67, 0], [0, 0, -2.48]]}, {"site": "O2", "mean": -1.78, "tensor": [[-1.12, 0, 0], [0, -1.12, 0], [0, 0, -3.1]]}, {"site": "O3", "mean": -2.81, "tensor": [[-5.35, 0, 0], [0, -1.91, 0], [0, 0, -1.17]]}, {"site": "Cl", "mean": -1.34, "tensor": [[-1.24, 0, 0], [0, -1.24, 0], [0, 0, -1.54]]}]}, "structure": {"cell": {"a": 3.886, "c": 15.077}, "sites": [["Rb", "2g", 0, 0, 0.3669], ["La", "1a", 0, 0, 0], ["Nb", "2h", 0.5, 0.5, 0.1518], ["O", "1c", 0.5, 0.5, 0], ["O", "2h", 0.5, 0.5, 0.2694], ["O", "4i", 0, 0.5, 0.1233], ["Cl", "1d", 0.5, 0.5, 0.5]], "relaxed_in": "r²SCAN", "starting_structure": "a measured one from the Crystallography Open Database"}, "ground_state": {"method": "r²SCAN", "program": "dft", "energy_above_hull_meV_per_atom": 19, "magnetic_order": "none"}, "run_times": {"this_property": ["HSE06 single point (13 atoms, 32 k-points): 11 s on 16 vCPUs (Intel Xeon).", "HSE06 DFPT permittivity and Born charges with their ground state (13 atoms, 32 k-points, further k-points of its own for the field's response): 64 s on 16 vCPUs (AMD EPYC).", "Together these used 20 vCPU-minutes."]}}